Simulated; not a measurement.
{"formula": "LiAc3V2O9", "space_group": "C2", "property": "effective masses", "method": {"name": "r²SCAN+U without spin–orbit coupling or phonons, as the bare bands' conductivity masses, averaged over each edge's carriers at 300 K", "program": "The DFT code and BoltzTraP2 26.3.1"}, "notes": ["A carrier's mass is the harmonic mean over directions.", "The distance to the next band is the least at one k-point, among the states within 0.1 eV of the edge.", "The moments are held in their order, which a real crystal may have lost at 300 K. Another order, even of nearly the same energy, can halve or double a heavy mass.", "Values are capped at 50 mₑ. A heavier mass is only rough, and the interpolation's noise can make it far too light.", "These masses can depend strongly on the U, and with the same U two codes differed by a quarter in one of our tests. Real carriers in such a crystal may hop as small polarons, which are left out.", "The remaining notes are on the crystal's structure and ground state.", "r²SCAN+U can choose the wrong magnetic order, or give one to a crystal that really has none.", "A U can give moments to a compound with one d electron that really has none, as it does the metal SrVO₃, and VO₂, whose ions really pair.", "With a U, an order of the d orbitals can distort a crystal far more than it really does."], "caution": "Some of these results are doubtful; see the notes after them.", "structure": {"cell": {"a": 9.726, "b": 5.525, "c": 6.837, "beta": 91.28}, "sites": [["Li", "2a", 0, 0, 0], ["Ac", "2b", 0, 0.0056, 0.5], ["Ac", "4c", 0.1672, 0.4982, 0.8419], ["V", "4c", 0.1655, 0.5027, 0.3259], ["O", "2b", 0, 0.5077, 0.5], ["O", "4c", 0.0841, 0.7306, 0.1747], ["O", "4c", 0.0891, 0.2461, 0.1806], ["O", "4c", 0.1735, 0.9921, 0.8261], ["O", "4c", 0.2497, 0.2848, 0.5136]], "relaxed_in": "r²SCAN+U (U = 1 eV on V)", "starting_structure": "a calculated one from the Alexandria database"}, "values": {"electron_mass_mₑ": 2.5, "electron_masses_by_direction_mₑ": {"along b": 0.94, "at 23° from the normal to the ab plane": 8.7, "at 11° from [10−1]": "over 50"}, "electron_density_of_states_mass_mₑ": 4.9, "effective_density_of_conduction_states_at_300_K_per_cm3": 2.7e+20, "distance_to_the_next_conduction_band_of_its_spin_eV": 0.33, "hole_mass_mₑ": 6.2, "hole_masses_by_direction_mₑ": {"along b": 3.4, "at 3° from c": 7.5, "at 3° from the normal to the bc plane": 19}, "hole_density_of_states_mass_mₑ": 4.9, "effective_density_of_valence_states_at_300_K_per_cm3": 2.7e+20, "distance_to_the_next_valence_band_of_its_spin_eV": 0.06}, "ground_state": {"method": "r²SCAN+U", "program": "dft", "energy_above_hull_meV_per_atom": 0, "magnetic_order": "antiferromagnetic"}, "notes_on_the_results": {"notes": ["Electrons: 0.94 mₑ along b, 8.69 at 23° from the normal to the ab plane and 50 at 11° from [10−1], with a harmonic mean of 2.50. Their density-of-states mass, with all bands and valleys, is 4.87 mₑ. At the edge's own wavevector, the next band of its spin lies 0.43 eV higher. Among the states within 0.1 eV of the edge, that vertical distance falls to about 0.33 eV.", "The gap of these bands, 0.92 eV, is well under HSE06's, 2.44, but HSE06 can overstate the gaps of such compounds, so either may be the nearer.", "The magnetic cell is twice as large as the crystal's primitive cell. That folds the bands, so the next band can be the same one, brought from another wavevector.", "The remaining notes are on the crystal's structure and ground state.", "The crystal's relaxation began in space group P-3m1 with 15 atoms in the primitive cell, and didn't keep that symmetry."], "on_the_method": {"known_error": "We have no test on magnets or on bands as narrow as its holes', whose masses depend strongly on the functional and the U, and whose real carriers often hop as small polarons."}}, "run_times": {"this_property": ["r²SCAN+U single point with band energies, 6 runs (30 atoms, 120 k-points, spin-polarised): from 2.5 min (bands at 1 k-point) to 11 min (bands at 320 k-points) on 16 vCPUs (Intel Xeon), summing to 46 min.", "BoltzTraP2, band interpolation and Boltzmann transport (30 atoms, 10 bands, 502 irreducible k-points): 9 s on 4 vCPUs (AMD EPYC).", "Together these used 12 vCPU-hours."]}}